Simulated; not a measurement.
{"formula": "NaInI4", "space_group": "P2_1/c", "property": "refractive index and optical absorption", "method": {"name": "r²SCAN+rVV10 by independent particles, moved to HSE06's gap, without excitons, local fields, phonons or spin–orbit coupling", "program": "dft", "known_error": "In our tests on 54 crystals with direct gaps over 1.2 eV, it missed the refractive index measured below the gap by 3% on average, while Abbe numbers were about a quarter too high, and absorption near the edge was often only half the measured."}, "notes": ["If p, d or f levels of I form a band edge, spin–orbit coupling mixes them, which can brighten a weak or forbidden transition, though not one that parity forbids, and can shrink the spread between polarisations.", "The onsets share the error of HSE06's gap. In our tests on 31 oxides and halides of Zn, Cd, Ga, In, Ge, Sn or Sb, HSE06's gap was nearly always narrower than the measured one, by 0.55 eV on average.", "The remaining notes are on the crystal's structure and ground state.", "The gap of a halide in r²SCAN+rVV10 is typically 25 to 35% too narrow, by our tests.", "With spin–orbit coupling a gap in r²SCAN+rVV10 is usually too narrow, so it needn't be nearer the real one than the gap without."], "caution": "Some of these results are doubtful; see the notes after them.", "values": {"refractive_index_at_long_wavelengths": 2.0, "electronic_permittivity": 4.01, "refractive_index_at_589_nm": 2.09, "refractive_index_at_589_nm_by_polarisation": {"along b": 2.07, "at 35° from a": 2.08, "at 37° from c": 2.13}, "birefringence_at_long_wavelengths": 0.051, "birefringence_at_589_nm": 0.06, "abbe_number": 14, "onset_of_direct_absorption_at_1_per_μm_eV": 3.34, "onset_above_band_gap_eV": 0.07, "onset_of_direct_absorption_at_10_per_μm_eV": 3.71, "direct_absorption_at_589_nm_per_μm": 0, "efficiency_of_an_ideal_solar_cell_0.5_μm_thick_by_direct_absorption_percent": 2.1}, "structure": {"cell": {"a": 8.474, "b": 7.546, "c": 15.389, "beta": 92.57}, "sites": [["Na", "4e", 0.1443, -0.001, 0.3718], ["In", "4e", 0.3021, 0.688, 0.0986], ["I", "4e", 0.0556, 0.6498, 0.6803], ["I", "4e", 0.1928, 0.1534, 0.5684], ["I", "4e", 0.3239, 0.6609, 0.4391], ["I", "4e", 0.4319, 0.2041, 0.2971]], "relaxed_in": "r²SCAN+rVV10", "starting_structure": "a measured one from the Crystallography Open Database"}, "ground_state": {"method": "r²SCAN+rVV10", "program": "dft", "energy_above_hull_meV_per_atom": 0, "magnetic_order": "none"}, "notes_on_the_results": {"notes": ["Every transition is moved up by 0.57 eV, which makes the least direct gap 3.27 eV, as in HSE06. That is also its band gap.", "The transition across r²SCAN+rVV10's least direct gap, at Γ, is weak: its Kane energy 2|p|²/m is 0.95 eV, as a mean over polarisations. The first transition at that point whose mean Kane energy is 1 eV or more lies 0.11 eV higher.", "Some polarisation reaches 1 per μm at 3.28 eV, and at 3.43 eV all of them do, a spread of 0.14 eV. The first polarisation lies along b and the last at 19° from c, 90° apart.", "Up to 10 eV, the mean ε₂, smoothed by 0.1 eV, has peaks of 3.0 at 4.5 eV and 5.9 at 8.3 eV.", "Spin–orbit coupling, which is left out, narrows the least direct gap by 0.29 eV, and may move the onsets by as much.", "The remaining notes are on the crystal's structure and ground state.", "The ground state's band edges weren't searched for again with spin–orbit coupling, so its gap with that may be too wide."]}, "run_times": {"this_property": ["HSE06 single point with band energies (24 atoms, 8 k-points, bands at 5 k-points): 41 s on 32 vCPUs (AMD EPYC).", "r²SCAN+rVV10 single point with independent-particle optics (24 atoms, 18 k-points, 343 bands, k·p interpolation between the k-points): 2.1 min on 16 vCPUs (AMD EPYC).", "r²SCAN+rVV10 single point with independent-particle optics (24 atoms, 18 k-points, 1 k-point for the optics, 63 empty bands): 33 s on 16 vCPUs (AMD EPYC).", "Together these used 64 vCPU-minutes."]}}